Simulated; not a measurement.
{"formula": "NiNb2O6", "space_group": "P321", "property": "phonon spectrum", "method": {"name": "harmonic phonons by finite displacements in r²SCAN+U", "program": "The DFT code for the forces and phonopy 4.13 for the interpolation, with our own scripts for the force constants and sums", "known_error": "In our tests of r²SCAN on magnetic insulators, mostly with a U, the highest optical frequency at Γ, without any longitudinal shift, was typically 1% from the measured one and at worst 35% (17 crystals), and the entropy, which lacks the spins' part, up to 22% too low (4)."}, "notes": ["The force constants are from frozen waves at 4 distinct wavevectors, on a superlattice that is at least 9 Å across.", "Its magnetic state has less symmetry than its space group, as has any distortion that comes with it, which can split modes, and where it makes two kinds of one named point, the softer is listed.", "The LO–TO splitting is from Born charges and ε∞ found by perturbation theory with PBEsol+U, on the crystal as relaxed in PBEsol+U, with a U of 6.2 eV on Ni, so the longitudinal modes and the highest frequency are less sure than the rest.", "The sums over the modes are given whether or not the crystal survives to each temperature, and leave out anharmonicity, thermal expansion and the spins' part.", "An instability between the calculated wavevectors could be missed, as could a weak one to a uniform strain.", "The Debye temperature is that of a Debye spectrum with the same mean frequency, and can lie far from the usual one, which rests on the sound waves.", "A negative frequency is an imaginary one.", "The remaining notes are on the crystal's structure and ground state.", "In our tests on oxides of divalent Mn or Ni, the gap in r²SCAN with a U was mostly too narrow, by up to 1.8 eV.", "r²SCAN+U can choose the wrong magnetic order, or give one to a crystal that really has none."], "caution": "Some of these results are doubtful; see the notes after them.", "values": {"has_imaginary_modes": null, "highest_frequency_cm-1": 867, "optical_frequencies_at_gamma_cm-1": [14, 134, 136, 136, 141, 142, 142, 176, 177, 177, 180, 186, 186, 220, 220, 224, 237, 237, 243, 243, 248, 251, 251, 260, 269, 269, 271, 271, 272, 293, 294, 294, 297, 306, 306, 329, 339, 339, 354, 368, 368, 375, 383, 383, 393, 398, 404, 404, 417, 417, 418, 418, 429, 439, 441, 441, 454, 454, 461, 480, 498, 498, 504, 564, 564, 595, 625, 631, 631, 641, 641, 691, 726, 815, 815, 830, 830, 867], "frequencies_at_zone_boundary_cm-1": {"M": [26, 78, 86, 92, 104, 131, 143, 145, 147, 150, 155, 163, 168, 188, 189, 197, 203, 218, 219, 224, 227, 228, 236, 240, 252, 261, 267, 273, 276, 279, 286, 287, 291, 295, 302, 304, 308, 316, 334, 342, 347, 361, 364, 367, 372, 391, 393, 395, 399, 402, 416, 418, 420, 428, 429, 438, 438, 446, 450, 455, 460, 469, 478, 480, 512, 517, 571, 580, 598, 616, 630, 642, 665, 688, 707, 798, 803, 809, 842, 853, 856], "L": [76, 81, 108, 121, 122, 139, 142, 148, 150, 155, 160, 164, 172, 184, 188, 201, 208, 219, 230, 233, 238, 247, 250, 254, 259, 262, 270, 273, 280, 281, 284, 293, 300, 300, 309, 311, 325, 328, 333, 337, 338, 343, 348, 353, 359, 366, 369, 382, 390, 396, 402, 404, 410, 425, 426, 436, 439, 444, 445, 461, 464, 465, 485, 493, 500, 533, 536, 574, 582, 603, 620, 632, 673, 690, 703, 800, 804, 814, 843, 850, 854], "A": [77, 77, 120, 122, 122, 127, 136, 136, 152, 155, 155, 170, 170, 186, 186, 205, 219, 219, 219, 223, 223, 227, 247, 250, 250, 263, 263, 280, 283, 283, 284, 303, 303, 314, 314, 322, 322, 323, 327, 332, 332, 348, 348, 355, 355, 370, 383, 383, 393, 393, 409, 419, 419, 430, 436, 436, 443, 443, 451, 451, 458, 469, 475, 475, 475, 535, 566, 566, 588, 588, 613, 656, 656, 666, 722, 804, 804, 835, 835, 848, 856]}, "dispersion_cm-1": {"(ζ, 0, 0)": {"ζ = 0": [0, 0, 0, 14, 134, 135, 136, 141, 142, 142, 176, 177, 179, 180, 187, 187, 220, 224, 230, 237, 239, 243, 248, 248, 251, 252, 260, 269, 270, 271, 272, 272, 293, 294, 297, 305, 306, 329, 338, 339, 354, 366, 368, 375, 383, 383, 391, 393, 398, 404, 404, 417, 417, 418, 419, 429, 439, 441, 447, 454, 461, 471, 480, 498, 504, 517, 564, 595, 607, 625, 631, 632, 641, 691, 726, 782, 815, 820, 830, 831, 867], "ζ = 1/4*": [-10, 44, 49, 79, 117, 133, 135, 143, 145, 147, 156, 168, 174, 186, 201, 205, 209, 216, 224, 227, 230, 238, 239, 249, 253, 255, 260, 265, 269, 277, 282, 287, 292, 294, 300, 305, 309, 317, 340, 341, 348, 364, 368, 370, 375, 386, 391, 395, 401, 403, 408, 415, 418, 423, 428, 435, 436, 444, 449, 455, 459, 472, 477, 488, 512, 516, 565, 595, 598, 615, 631, 640, 655, 686, 719, 788, 811, 814, 837, 840, 864], "ζ = 1/2": [26, 78, 86, 92, 104, 131, 143, 145, 147, 150, 155, 163, 168, 188, 189, 197, 203, 218, 219, 224, 227, 228, 236, 240, 252, 261, 267, 273, 276, 279, 286, 287, 291, 295, 302, 304, 308, 316, 334, 342, 347, 361, 364, 367, 372, 391, 393, 395, 399, 402, 416, 418, 420, 428, 429, 438, 438, 446, 450, 455, 460, 469, 478, 480, 512, 517, 571, 580, 598, 616, 630, 642, 665, 688, 707, 798, 803, 809, 842, 853, 856]}, "(ζ, ζ, 0)": {"ζ = 0": [0, 0, 0, 14, 134, 135, 136, 141, 142, 142, 176, 177, 179, 180, 187, 187, 220, 224, 230, 237, 239, 243, 248, 248, 251, 252, 260, 269, 270, 271, 272, 272, 293, 294, 297, 305, 306, 329, 338, 339, 354, 366, 368, 375, 383, 383, 391, 393, 398, 404, 404, 417, 417, 418, 419, 429, 439, 441, 447, 454, 461, 471, 480, 498, 504, 517, 564, 595, 607, 625, 631, 632, 641, 691, 726, 782, 815, 820, 830, 831, 867], "ζ = 1/3*": [37, 92, 92, 95, 112, 112, 123, 153, 153, 163, 163, 166, 178, 178, 193, 197, 197, 197, 209, 224, 224, 238, 240, 240, 261, 263, 263, 271, 274, 274, 289, 289, 291, 296, 304, 306, 306, 324, 324, 343, 343, 366, 367, 368, 368, 385, 385, 398, 404, 404, 418, 421, 421, 430, 431, 433, 433, 452, 452, 453, 459, 468, 481, 481, 513, 513, 575, 575, 591, 623, 623, 654, 664, 694, 695, 799, 803, 803, 850, 850, 855], "ζ = 1/2": [26, 78, 86, 92, 104, 131, 143, 145, 147, 150, 155, 163, 168, 188, 189, 197, 203, 218, 219, 224, 227, 228, 236, 240, 252, 261, 267, 273, 276, 279, 286, 287, 291, 295, 302, 304, 308, 316, 334, 342, 347, 361, 364, 367, 372, 391, 393, 395, 399, 402, 416, 418, 420, 428, 429, 438, 438, 446, 450, 455, 460, 469, 478, 480, 512, 517, 571, 580, 598, 616, 630, 642, 665, 688, 707, 798, 803, 809, 842, 853, 856]}, "(0, 0, ζ)": {"ζ = 0": [0, 0, 0, 74, 134, 135, 135, 142, 142, 149, 176, 177, 177, 187, 187, 208, 220, 220, 237, 237, 243, 243, 248, 251, 251, 260, 269, 269, 270, 271, 271, 293, 294, 294, 297, 306, 306, 329, 339, 339, 341, 354, 368, 368, 376, 383, 383, 393, 402, 404, 404, 417, 417, 418, 418, 439, 441, 441, 454, 454, 461, 480, 480, 498, 498, 546, 564, 564, 625, 631, 631, 641, 641, 691, 719, 815, 815, 829, 830, 830, 867], "ζ = 1/4*": [64, 77, 95, 101, 122, 127, 139, 141, 145, 153, 159, 162, 182, 184, 185, 203, 207, 212, 216, 224, 241, 242, 247, 250, 252, 263, 267, 268, 278, 283, 284, 291, 292, 304, 312, 316, 318, 328, 328, 341, 344, 361, 362, 363, 367, 373, 375, 392, 396, 399, 411, 412, 422, 425, 431, 432, 436, 444, 454, 455, 455, 472, 473, 493, 505, 522, 534, 574, 610, 616, 631, 641, 655, 669, 727, 803, 814, 825, 836, 846, 864], "ζ = 1/2": [77, 77, 120, 122, 122, 127, 136, 136, 152, 155, 155, 170, 170, 186, 186, 205, 219, 219, 219, 223, 223, 227, 247, 250, 250, 263, 263, 280, 283, 283, 284, 303, 303, 314, 314, 322, 322, 323, 327, 332, 332, 348, 348, 355, 355, 370, 383, 383, 393, 393, 409, 419, 419, 430, 436, 436, 443, 443, 451, 451, 458, 469, 475, 475, 475, 535, 566, 566, 588, 588, 613, 656, 656, 666, 722, 804, 804, 835, 835, 848, 856]}}, "density_of_states": {"bin_width_cm-1": 50, "percent_of_modes": [0, 3, 7, 8, 10, 13, 10, 9, 12, 7, 3, 3, 4, 3, 1, 1, 4, 2]}, "mean_frequency_cm-1": 375, "mean_frequency_by_element_cm-1": {"Ni": 226, "Nb": 242, "O": 444}, "debye_temperature_of_the_mean_frequency_K": 720, "widest_gap_cm-1": 55, "branch_groups": [{"branches": 75, "range_cm-1": [0, 727], "kinetic_energy_percent": {"O": 65, "Nb": 23, "Ni": 12}}, {"branches": 6, "range_cm-1": [782, 867], "kinetic_energy_percent": {"O": 93}}], "zero_point_energy_meV_per_atom": 69.8, "vibrational_free_energy_meV_per_atom": {"50 K": 70, "100 K": 69, "200 K": 61, "298 K": 47, "600 K": -33, "1000 K": -194}, "vibrational_entropy_J_per_K_mol_atoms": {"50 K": 0.7, "100 K": 3.5, "200 K": 10.8, "298 K": 17.5, "600 K": 32.3, "1000 K": 44.4}, "isochoric_heat_capacity_J_per_K_mol_atoms": {"50 K": 1.9, "100 K": 6.7, "200 K": 14.7, "298 K": 18.8, "600 K": 23.0, "1000 K": 24.2}, "isochoric_specific_heat_at_298_K_J_per_g_K": 0.496, "mean_on_site_force_constant_N_per_m": {"Ni": 203, "Nb": 460, "O": 218}, "rms_displacement_along_one_axis_at_298_K_Å": null, "rms_displacement_along_one_axis_at_0_K_Å": null, "rms_displacement_by_axis_at_298_K_Å": null}, "measured": ["Measured on NiNb2O6 (columbite, orthorhombic, Pbcn): highest zone-centre phonon 882 cm⁻¹ (powder, 300 K, micro-Raman)."], "structure": {"cell": {"a": 8.652, "c": 4.584}, "sites": [["Ni", "1a", 0, 0, 0], ["Ni", "2d", "1/3", "2/3", 0.4912], ["Nb", "3e", 0.6305, 0, 0], ["Nb", "3f", 0.2961, 0, 0.5], ["O", "6g", 0.1043, 0.5441, 0.7381], ["O", "6g", 0.1089, 0.881, 0.7632], ["O", "6g", 0.2115, 0.7794, 0.2563]], "relaxed_in": "r²SCAN+U (U = 2.4 eV on Ni)", "starting_structure": "a calculated one from the Alexandria database"}, "ground_state": {"method": "r²SCAN+U", "program": "dft", "energy_above_hull_meV_per_atom": 17, "magnetic_order": "antiferromagnetic"}, "notes_on_the_results": {"notes": ["No mode is imaginary at the wavevectors that were calculated. Between them the interpolation dips to 14i cm⁻¹ in a few modes, which is probably its own error.", "The optical frequencies at Γ are without the shift of the longitudinal modes, which takes none above the highest.", "The zone's boundary is listed only where a wave doubles the cell. The softest mode there has 98% of its kinetic energy on Nb. Nb moves furthest.", "The displacements are unsettled and may be far off, and the sums at 50 to 200 K are less sure than the rest, since they rest on the longest waves, which the interpolation makes too soft.", "A mode at Γ or on the zone's boundary is too soft, beside the calculation's noise, to be sure of its frequency or that it's real.", "The forces are those of its calculated antiferromagnetic order at 0 K.", "The dispersion's lines are in the reciprocal axes of the conventional cell, and run from Γ up to the wave that doubles the primitive cell. A point with * is interpolated, which is least sure for the lowest branches, and can make a real mode imaginary. At ζ = 0 the longitudinal modes have their shift for that direction. On a superlattice under 10 Å across, a low mode with * can be off by half or more, as one was in our test of HfVGe. The moments make some equivalent directions unlike. Each line is only one of those, and its indices don't say which. Here the interpolation may well make the lowest modes too soft.", "The remaining notes are on the crystal's structure and ground state.", "The crystal lies 17 meV per atom above another structure of this formula, a measured one (COD 2002316) in space group Pbcn."]}, "run_times": {"this_property": ["r²SCAN+U single point, 244 runs (spin-polarised): from 54 s (54 atoms, 36 k-points) to 5.8 min (108 atoms, 18 k-points) on 16 vCPUs, summing to 13 h.", "PBEsol+U single point, 2 runs (54 atoms, spin-polarised): 19 s (18 k-points) and 50 s (81 k-points) on 16 vCPUs (AMD EPYC).", "PBEsol+U relaxation (54 atoms, 18 k-points, spin-polarised, 6 steps): 38 s on 16 vCPUs (AMD EPYC).", "PBEsol+U single point with band energies, 2 runs (54 atoms, 81 k-points, spin-polarised): 1.9 min (bands at 52 k-points) and 2.1 min (bands at 46 k-points) on 16 vCPUs (AMD EPYC).", "PBEsol+U DFPT permittivity and Born charges with their ground state (54 atoms, 36 k-points, further k-points of its own for the field's response, spin-polarised): 3.8 min on 16 vCPUs (AMD EPYC).", "phonopy, phonon spectrum and thermal properties from given force constants (27 atoms): 18 s on 4 vCPUs (AMD EPYC).", "phonopy, phonon density of states from given force constants (27 atoms): 8 s on 4 vCPUs (AMD EPYC).", "phonopy, phonon dispersion from given force constants (27 atoms): 2 s on 4 vCPUs (AMD EPYC).", "Together these used 206 vCPU-hours."]}}